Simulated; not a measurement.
{"formula": "RbYSe2", "space_group": "R-3m", "property": "effective masses", "method": {"name": "r²SCAN+rVV10 without spin–orbit coupling or phonons, as the bare bands' conductivity masses, averaged over each edge's carriers at 300 K", "program": "The DFT code and BoltzTraP2 26.3.1", "known_error": "In our tests against HSE06 with spin–orbit coupling, r²SCAN's mean masses were 8% off for the electrons of 12 semiconductors and 13% off for the holes of nine, which were mostly too light."}, "notes": ["A carrier's mass is the harmonic mean over directions.", "The distance to the next band is the least at one k-point, among the states within 0.1 eV of the edge.", "Spin–orbit coupling splits a degenerate valence top, and can make the holes' density-of-states mass lighter.", "Coordinates of k are in the reciprocal axes of the conventional cell.", "The remaining notes are on the crystal's structure and ground state.", "The gap in r²SCAN+rVV10 is typically 20 to 30% too narrow, by our tests."], "structure": {"cell": {"a": 4.201, "c": 23.678}, "sites": [["Rb", "3a", 0, 0, 0], ["Y", "3b", 0, 0, 0.5], ["Se", "6c", 0, 0, 0.2326]], "relaxed_in": "r²SCAN+rVV10", "starting_structure": "a calculated one, made by putting other elements into a structure from the Materials Project or the Crystallography Open Database and relaxing it with the learned potential PET-OMat"}, "values": {"electron_mass_mₑ": 0.54, "electron_masses_by_direction_mₑ": {"in the ab plane": 0.48, "along c": 0.7}, "electron_density_of_states_mass_mₑ": 1.4, "effective_density_of_conduction_states_at_300_K_per_cm3": 4e+19, "conduction_bottom_at": "zone-boundary point k = (0, 0.5, 1)", "distance_to_the_next_conduction_band_eV": 2.25, "hole_mass_mₑ": 0.73, "hole_masses_by_direction_mₑ": {"in the ab plane": 0.52, "along c": 3.5}, "hole_density_of_states_mass_mₑ": 1.5, "effective_density_of_valence_states_at_300_K_per_cm3": 4.5e+19, "valence_top_at": "Γ", "distance_to_the_next_valence_band_eV": 0.0}, "ground_state": {"method": "r²SCAN+rVV10", "program": "dft", "energy_above_hull_meV_per_atom": 0, "magnetic_order": "none"}, "notes_on_the_results": {"notes": ["Two bands meet at the valence top, to within 5 meV."]}, "run_times": {"this_property": ["r²SCAN+rVV10 single point with band energies, 6 runs (4 atoms, 100 k-points): from 4 s (bands at 58 k-points) to 13 s (bands at 320 k-points) on 4 vCPUs (AMD EPYC), summing to 51 s.", "BoltzTraP2, band interpolation and Boltzmann transport (4 atoms, 4 bands, 586 irreducible k-points): 43 s on 4 vCPUs (AMD EPYC).", "Together these used 6.3 vCPU-minutes."]}}